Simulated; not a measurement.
{"formula": "Ca4Sb2N", "space_group": "I4/mmm", "property": "electric field gradients and quadrupole couplings", "method": {"name": "r²SCAN+rVV10", "program": "dft", "known_error": "In our tests on 74 crystals, 83 quadrupole couplings of various elements lay typically 10% from the measured ones, and within 25% four times in five, though small ones can be far off."}, "notes": ["The gradients are for atoms at rest. Vzz is the tensor's principal value of largest size. A coupling is the size of eQVzz/h, for the isotope's tabulated quadrupole moment Q (Stone, IAEA, INDC(NDS)-0833, 2021). A site's number counts its element's sites in the structure's order.", "Spin–orbit coupling is left out, which can move the gradients at and beside Sb. In our tests it moved some heavy elements' by next to nothing, and Bi's in Bi₂Se₃ by over half."], "caution": "Some of these results are doubtful; see the notes after them.", "structure": {"cell": {"a": 4.756, "c": 15.949}, "sites": [["Ca", "4c", 0, 0.5, 0], ["Ca", "4e", 0, 0, 0.1583], ["Sb", "4e", 0, 0, 0.3591], ["N", "2a", 0, 0, 0]], "relaxed_in": "r²SCAN+rVV10", "starting_structure": "a calculated one from the Alexandria database"}, "values": {"sites": {"Ca1": {"Vzz_1e21_V_per_m2": -8.05, "asymmetry": 0.0, "isotope": "43Ca", "quadrupole_coupling_size_MHz": 7.94, "highest_NQR_line_MHz": 1.7}, "Ca2": {"Vzz_1e21_V_per_m2": -3.36, "asymmetry": 0.0, "isotope": "43Ca", "quadrupole_coupling_size_MHz": 3.31, "highest_NQR_line_MHz": 0.71}, "Sb": {"Vzz_1e21_V_per_m2": -1.36, "asymmetry": 0.0, "Vzz_axis": "along c (towards a neighbouring Ca)", "isotope": "121Sb", "quadrupole_coupling_size_MHz": 17.8, "highest_NQR_line_MHz": 5.34}, "N": {"Vzz_1e21_V_per_m2": 1.36, "asymmetry": 0.0, "isotope": "14N", "quadrupole_coupling_size_MHz": 0.671, "highest_NQR_line_MHz": 0.503}}}, "ground_state": {"method": "r²SCAN+rVV10", "program": "dft", "energy_above_hull_meV_per_atom": 58, "magnetic_order": "none"}, "notes_on_the_results": {"notes": ["At Sb, a coarser mesh of k-points changes the gradient by 13%.", "By Löwdin's projections, Sb's p orbital along the axis of Vzz holds 1.37 electrons, and the two across it 1.38 each on average. These counts move charge from anions to cations, so they compare only between sites with like neighbours, and to about 0.03 electron. In our tests an imbalance of under 0.2 electron followed the gradient poorly.", "At Ca1, Ca2 and N, a coarser mesh of k-points may change the gradient by up to a quarter, or by 0.04 × 10²¹ V/m² where it is small."]}, "run_times": {"this_property": ["r²SCAN+rVV10 single point with electric field gradients, 2 runs (7 atoms): 9 s (1,125 k-points) and 14 s (2,304 k-points) on 16 vCPUs (AMD EPYC).", "r²SCAN+rVV10 single point (7 atoms, 512 k-points): 21 s on 4 vCPUs (AMD EPYC).", "Together these used 7.5 vCPU-minutes."]}}